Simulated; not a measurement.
{"formula": "La3NBr6", "space_group": "Pbca", "property": "band gap", "method": {"name": "HSE06, without phonons or spin–orbit coupling, but for the values that name the coupling", "program": "dft"}, "structure": {"cell": {"a": 11.222, "b": 11.807, "c": 17.137}, "sites": [["La", "8c", 0.01, 0.2187, 0.0504], ["La", "8c", 0.1368, 0.0206, 0.4407], ["La", "8c", 0.1549, 0.0385, 0.6734], ["N", "8c", 0.0491, 0.0918, 0.5599], ["Br", "8c", 0.035, 0.6874, 0.1247], ["Br", "8c", 0.1041, 0.5887, 0.7744], ["Br", "8c", 0.1306, 0.5611, 0.3383], ["Br", "8c", 0.1403, 0.5318, 0.5545], ["Br", "8c", 0.1653, 0.2101, 0.1914], ["Br", "8c", 0.2429, 0.2163, 0.9531]], "relaxed_in": "r²SCAN+rVV10", "starting_structure": "a calculated one from the Materials Project"}, "values": {"band_gap_eV": 4.3, "gap_type": "direct", "valence_top_at": "Γ", "conduction_bottom_at": "Γ", "least_direct_gap_eV": 4.3, "band_gap_with_spin_orbit_eV": 4.26}, "ground_state": {"method": "r²SCAN+rVV10", "program": "dft", "energy_above_hull_meV_per_atom": 0, "band_gap_eV": 3.52, "magnetic_order": "none"}, "notes_on_the_results": {"notes": ["The gap with spin–orbit coupling is HSE06's, less the 0.04 eV that the coupling takes from the gap in r²SCAN on this structure."], "on_the_method": {"known_error": "In our tests on ten ionic halides to which it gave 4 to 6 eV, HSE06 was 1.1 to 2.6 eV narrower than the measured band gap."}}, "run_times": {"this_property": ["HSE06 single point (80 atoms, 2 k-points): 54 s on 32 vCPUs (Intel Xeon).", "r²SCAN single point, 2 runs (80 atoms): 19 s (4 k-points) and 41 s (24 k-points) on 16 vCPUs (Intel Xeon).", "r²SCAN single point with band energies, 2 runs (80 atoms, 4 k-points): 51 s (bands at 4 k-points) and 1.7 min (bands at 19 k-points) on 16 vCPUs (Intel Xeon).", "r²SCAN+SOC single point with band energies (80 atoms, 4 k-points, with a search for the band edges over many further k-points): 5.5 min on 16 vCPUs (Intel Xeon).", "Together these used 2.9 vCPU-hours.", "Of these, the runs added for a study of the band edges with spin–orbit coupling (methods run: r²SCAN, r²SCAN+SOC) used 2.4 vCPU-hours.", "A calculation may also rest on runs that weren't added for it."]}}